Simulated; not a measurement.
{"formula": "Zr6Rh16Si7", "space_group": "Fm-3m", "property": "electric field gradients and quadrupole couplings", "method": {"name": "r²SCAN", "program": "dft", "known_error": "In our tests on 74 crystals, 83 quadrupole couplings of various elements lay typically 10% from the measured ones, and within 25% four times in five, though small ones can be far off."}, "notes": ["The gradients are for atoms at rest. Vzz is the tensor's principal value of largest size. A coupling is the size of eQVzz/h, for the isotope's tabulated quadrupole moment Q (Stone, IAEA, INDC(NDS)-0833, 2021). A site's number counts its element's sites in the structure's order."], "values": {"sites": {"Zr": {"Vzz_1e21_V_per_m2": 4.68, "asymmetry": 0.0, "Vzz_axis": "along ⟨100⟩", "isotope": "91Zr", "quadrupole_coupling_size_MHz": 19.9, "highest_NQR_line_MHz": 5.98}, "Rh1": {"Vzz_1e21_V_per_m2": -0.85, "asymmetry": 0.0}, "Rh2": {"Vzz_1e21_V_per_m2": 6.41, "asymmetry": 0.0}, "Si1": {"Vzz_1e21_V_per_m2": 0.0}, "Si2": {"Vzz_1e21_V_per_m2": 3.22, "asymmetry": 0.63}}}, "structure": {"cell": {"a": 11.968}, "sites": [["Zr", "24e", 0.2968, 0, 0], ["Rh", "32f", 0.1179, 0.1179, 0.1179], ["Rh", "32f", 0.3376, 0.3376, 0.3376], ["Si", "4a", 0, 0, 0], ["Si", "24d", 0, 0.25, 0.25]], "relaxed_in": "r²SCAN", "starting_structure": "a guess, made by putting other elements into another crystal's structure, and relaxing or resizing it with learned potentials"}, "ground_state": {"method": "r²SCAN", "program": "dft", "energy_above_hull_meV_per_atom": 11, "magnetic_order": "none"}, "notes_on_the_results": {"notes": ["Among the atoms of Zr, Vzz lies along 3 different directions.", "At Rh1, Rh2 and Si2, a coarser mesh of k-points may change the gradient by up to a quarter, or by 0.04 × 10²¹ V/m² where it is small."]}, "run_times": {"this_property": ["r²SCAN single point with electric field gradients (29 atoms, 6×6×6 k-mesh): 32 s on 16 vCPUs (Intel Xeon).", "r²SCAN single point with electric field gradients (29 atoms, 5×5×5 k-mesh): 37 s on 4 vCPUs (Intel Xeon).", "Together these used 11 vCPU-minutes."]}}